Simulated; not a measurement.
{"formula": "Mg8PtCu2", "space_group": "C2/m", "property": "optical response and colour of a metal", "method": {"name": "r²SCAN", "program": "dft", "known_error": "In our tests on 21 metals, its reflectance near 633 nm missed the measured one by 4 percentage points in the median, but by 19 to 28 in copper, TiN and AuAl₂, and in an earlier test by 38 in VN."}, "notes": ["The spectrum is that of independent particles, without local fields or spin–orbit coupling. The free electrons' damping isn't calculated, but taken as 0.1 eV. The transitions between bands are smeared by 0.1 eV, and their lifetimes, which would smooth peaks and dips, are left out.", "A reflectance is a flat surface's at normal incidence, and the colour is that of its mirror reflection in daylight. They and ε are means over polarisations. The film is free-standing and has that mean ε, and the sunlight is AM1.5G. The sphere is far smaller than the wavelength, and a value for a range is a mean over photon energy. The dip is the lowest clear local minimum from 390 to 750 nm, and its place is only rough.", "The lowest plasmon is taken as the first energy at which ε₁ rises through zero with an ε₂ under 2, or under 5 if that zero is sharp. The strongest peak of energy loss can lie far higher. Over 8 eV ε₁ often grazes zero, so the plasmon can be many eV wide, and another zero could have counted. Its energy hasn't been tested against measurement."], "values": {"unscreened_plasma_energy_of_free_electrons_eV": 6.14, "least_unscreened_plasma_energy_over_polarisations_eV": 5.44, "polarisation_of_plasmon_and_onset": "in the direction in which the crystal conducts best", "lowest_plasmon_eV": 11.85, "interband_onset_eV": null, "reflectance_percent": {"450 nm": 74, "550 nm": 79, "633 nm": 77, "650 nm": 75}, "permittivity_at_633_nm": {"ε1": -21, "ε2": 21}, "dip_in_reflectance": {"wavelength_nm": 720, "reflectance_percent": 72}, "interband_ε2": {"0.5 eV": 115, "0.75 eV": 57, "1 eV": 33, "1.25 eV": 23, "1.5 eV": 19, "2 eV": 18, "3 eV": 6.4, "5 eV": 2.2}, "plasmonic_quality_−ε1/ε2_at_633_nm": 1.0, "colour_CIELAB": {"L*": 91, "a*": -1, "b*": 3, "C*": 4}, "sunlight_absorbed_by_an_opaque_piece_percent": 21, "daylight_through_a_10_nm_film_percent": 24, "width_of_hyperbolic_range_eV": 0.0, "absorption_of_a_small_sphere_in_water_um2_per_um3": {"400 to 700 nm": 14, "700 to 1350 nm": 3.1}, "mean_interband_ε2_from_800_to_2500_nm": 42}, "structure": {"cell": {"a": 15.045, "b": 4.504, "c": 6.478, "beta": 112.61}, "sites": [["Mg", "4i", 0.1028, 0, 0.4431], ["Mg", "4i", 0.1673, 0, 0.9382], ["Mg", "4i", 0.3134, 0, 0.7318], ["Mg", "4i", 0.4757, 0, 0.2211], ["Pt", "2a", 0, 0, 0], ["Cu", "4i", 0.3187, 0, 0.3238]], "relaxed_in": "r²SCAN", "starting_structure": "a calculated one from the Alexandria database"}, "ground_state": {"method": "r²SCAN", "program": "dft", "energy_above_hull_meV_per_atom": 60, "magnetic_order": "none"}, "notes_on_the_results": {"notes": ["The free electrons' plasma energy is 6.14 eV (6.5 at 11° from c, 6.4 along b and 5.4 at 12° from a). The plasmon is given for light polarised in the direction in which the crystal conducts best. With the transitions between bands, the lowest plasmon lies at 11.85 eV, where that polarisation's ε₁ rises through zero and ε₂, with the free electrons' part, is 0.63.", "For light polarised in the direction in which the crystal conducts best, the ε₂ of the transitions between bands is already over 1 at 0.3 eV, the lowest energy that is looked at, so no onset is given. A clear window, in which it stays under 1 just above the plasmon, is looked for only where the plasmon lies under 5 eV.", "At 633 nm, depending on the polarisation, the reflectance runs from 73 to 82%, a contrast of 9 points.", "The absorption of a small sphere of it in water has no strong, clear peak between 0.5 and 5 eV, but rises to 243 μm² per μm³ by 5 eV. The sphere's plasmon needs ε₁ near −3.5 and a small ε₂."]}, "run_times": {"this_property": ["r²SCAN single point with independent-particle optics (11 atoms, 320 k-points, 80-point k-mesh for the optics, 135 bands, k·p interpolation between the k-points): 33 s on 16 vCPUs (AMD EPYC)."]}}